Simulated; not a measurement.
{"formula": "InAs", "space_group": "F-43m", "property": "point defect", "of": {"defect": "H on As's site"}, "method": {"name": "DD-RSH-CAM supercell at one k-point, with the atoms relaxed from where r²SCAN+rVV10 left them after a search in PBEsol, and corrected for its size, with r²SCAN+rVV10's changes of energy in a larger supercell of 128 atoms", "program": "VASP 6.6.1, with our DFT code for the band gap and the permittivities, and pydefect 0.10.1 for the correction", "known_error": "This sort of defect wasn't checked systematically, but donors' levels deeper than 0.1 eV were 0.4 eV from measured ones on average, and anion vacancies' 0.2 eV; those tests had no larger supercell and no relaxation in the hybrid. This method failed a later check on impurities in Ge, which was that check's only host with a gap under 1 eV. It missed 3 of 7 measured levels, and we allowed at most a fifth. With each missed one put at a band edge, it was off by 30% of the gap on average, and a guess of mid-gap by 38%. That leaves out 23 more, which it hadn't settled or hadn't been run for."}, "notes": ["Those differ slightly, which adds to the error of any difference between the runs, and can by itself fail a check.", "Charges from +2 to −4 were calculated, in a supercell of 54 atoms whose images lie 12.9 Å apart. There, at one mean-value k-point, away from Γ, VASP relaxed 25 defect structures with PBEsol, and then, with r²SCAN+rVV10, the best at each charge that the defect held. A relaxation stops, often at its first step in the second functional, once it is predicted to gain under 4 meV more in the first or 8 meV in the second, and that gain is counted. One that runs out of steps may have up to 50 meV left. The size correction (after Kumagai and Oba) uses a static permittivity of 14.9, from our DFT code's perturbation theory with r²SCAN. That functional gives this crystal a direct gap of only 0.15 eV, so the permittivity is a rough one, from a coarse k-mesh that avoids the points of high symmetry.", "Only the nearest neighbours are listed, so longer bonds may be left out."], "caution": "Some of these results are doubtful; see the notes after them.", "structure": {"cell": {"a": 6.082}, "sites": [["In", "4a", 0, 0, 0], ["As", "4c", 0.25, 0.25, 0.25]], "relaxed_in": "r²SCAN+rVV10", "starting_structure": "a measured one from the Crystallography Open Database"}, "values": {"host_band_gap_eV": 0.47}, "ground_state": {"method": "r²SCAN+rVV10", "program": "our DFT code", "energy_above_hull_meV_per_atom": 0, "magnetic_order": "none"}, "notes_on_the_results": {"notes": ["VASP then relaxed the perfect cell and seven of the defect's structures in DD-RSH-CAM, on the same lattice but without dispersion forces. The perfect cell's atoms hardly moved. The valence-band top is the perfect cell's highest level, moved by r²SCAN's step from its k-point to the true top, and the gap of 0.5 eV is DD-RSH-CAM's by our DFT code. DD-RSH-CAM's share of exact exchange falls from 100% at short range to 7% at long range, which is the inverse of the crystal's electronic permittivity, and is half way between at 0.4 Å.", "With r²SCAN+rVV10, VASP also relaxed the states that are stable or nearly so in a larger supercell, of 128 atoms whose images lie 17.2 Å apart, and corrected them likewise. That changed their energies by 0.00 eV at +2, +0.07 eV at +1 and −0.03 eV at 0. DD-RSH-CAM wasn't run in that cell, and its energies at those charges are given the same changes.", "As the Fermi level rises through the gap, the defect's charge seems to go from +2 to +1, then 0. (+2/+1) isn't settled: at a charge of +1, not every starting structure settled in the search for a distortion that traps its electron. (+1/0) isn't settled: at a charge of +1, not every starting structure settled in the search for a distortion that traps its electron. It isn't known whether the defect can turn negative.", "Counting from the valence-band top, the study from r²SCAN+rVV10's energies, in HSE06's gap of 0.4 eV, has (+2/0) unsettled at 0.31 eV.", "At a charge of +2, it has 2 In at 2.09 to 2.14 Å, where As had 4 In at 2.63 Å (of which 2 In are now 3.81 Å away), and lies 1.0 Å off the site.", "At a charge of 0 it can rearrange, but the best such structure that was found misses being stable by 0.05 eV where it comes nearest: it has 2 In at 1.79 to 2.23 Å, where As had 4 In at 2.63 Å (of which 2 In are now 3.31 to 3.42 Å away), and lies 1.1 Å off the site.", "The defect's own relaxation in DD-RSH-CAM gained 0.01 eV at +2, 0.01 eV at +1, 0.02 eV at 0, 0.01 eV at −1, 0.01 eV at −2, 0.01 eV at −3 and 0.02 eV at −4.", "These further numbers aren't settled. By DD-RSH-CAM's own states, at +2, +1, 0, −1, −2, −3 and −4, the metastable (+1/0) lies 0.22 eV below the conduction-band bottom, and (+2/+1) lies 0.26 eV inside the conduction band.", "This defect has settled charges or levels only in r²SCAN+rVV10, so no other functional confirms them.", "The remaining notes are on the crystal's structure and ground state.", "In r²SCAN+rVV10, a gap as narrow as this crystal's is often half the real one, or less."]}, "run_times": {"this_property": ["Our DFT code, r²SCAN DFPT permittivity and Born charges with their ground state (2 atoms, 9×9×9 k-mesh, 14×14×14 k-mesh for the density and further k-points of its own for the field's response): 18 s on 4 vCPUs (Intel Xeon).", "Our DFT code, RPA@r²SCAN dielectric matrix at one q-point with its ground state (2 atoms, 2×2×2 k-mesh, 505 empty bands, 150 eV screening cutoff): 3 s on 4 vCPUs (Intel Xeon).", "Our DFT code, DD-RSH-CAM single point (2 atoms, 7×7×7 k-mesh): 9 s on 16 vCPUs (Intel Xeon).", "Our DFT code, DD-RSH-CAM's screened stand-in single point with band energies, 2 runs (2 atoms, 7×7×7 k-mesh): 13 s (bands at 1 k-point) and 17 s (bands at 2 k-points) on 16 vCPUs (Intel Xeon).", "Our DFT code, r²SCAN single point, 2 runs (2 atoms): 2 s (6×6×6 k-mesh) and 6 s (9×9×9 k-mesh) on 4 vCPUs (AMD EPYC 9R45).", "Our DFT code, r²SCAN single point with band energies, 4 runs (2 atoms, 7×7×7 k-mesh): from 3 s (bands at 2 k-points) to 5 s (bands at 4 k-points) on 4 vCPUs, summing to 16 s.", "Our DFT code, HSE06 single point with band energies, 2 runs (2 atoms, 7×7×7 k-mesh): 5 s (bands at 1 k-point) and 17 s (bands at 2 k-points) on 16 vCPUs (AMD EPYC).", "Our DFT code, r²SCAN DFPT permittivity and Born charges with their ground state (2 atoms, 5×5×5 k-mesh): 16 s on 4 vCPUs (Intel Xeon Platinum 8488C).", "Our DFT code, r²SCAN DFPT Γ-point phonons with their ground state (2 atoms, 5×5×5 k-mesh): 31 s on 4 vCPUs (Intel Xeon Platinum 8259CL).", "pydefect, finite-size charge corrections, 41 runs: 1 to 3 s each on 4 vCPUs, summing to 91 s.", "Its runs, timed or not, include those on the perfect crystal, and the semilocal search for the defect's structures."]}}